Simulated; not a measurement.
{"formula": "SrHfTaIr2", "space_group": "I-4m2", "property": "Mössbauer parameters", "of": {"nucleus": "193Ir"}, "method": {"name": "r²SCAN", "program": "dft", "known_error": "These runs use's own PAW data, which differ from the ground state's."}, "notes": ["Spin–orbit coupling is left out, which can move the gradients at and beside Hf, Ta and Ir. In our tests it moved some heavy elements' by next to nothing, and Bi's in Bi₂Se₃ by over half."], "values": {"sites": {"Ir": {"isomer_shift_mm_per_s": 2.73, "quadrupole_splitting_mm_per_s": -3.75, "Vzz_1e21_V_per_m2": -23.9, "asymmetry": 0.34, "Vzz_axis": "along c (towards a neighbouring Ir)"}}}, "structure": {"cell": {"a": 4.499, "c": 10.806}, "sites": [["Sr", "2a", 0, 0, 0], ["Hf", "2c", 0, 0.5, 0.25], ["Ta", "2d", 0, 0.5, 0.75], ["Ir", "4e", 0, 0, 0.3771]], "relaxed_in": "r²SCAN", "starting_structure": "a calculated one from the Alexandria database"}, "ground_state": {"method": "r²SCAN", "program": "dft", "energy_above_hull_meV_per_atom": 24, "magnetic_order": "none"}, "notes_on_the_results": {"notes": ["The parameters are for atoms at rest. Velocities are for the γ ray of 73 keV. The splitting has the sign of eQVzz, for the ground level's tabulated quadrupole moment Q of +751 mb (Stone, IAEA, INDC(NDS)-0833, 2021).", "By Löwdin's projections in the DFT code, Ir's d orbitals hold 7.95 electrons, and dxy + dx²−y² − (dxz + dyz)/2 − dz² is +0.01, with z along the axis of Vzz. These counts move charge from anions to cations, so they compare only between sites with like neighbours, and to about 0.03 electron. A positive imbalance makes Vzz more positive, but uneven p orbitals, which aren't counted, often outweigh it.", "The isomer shift is against Ir metal, from the density at the nucleus by a straight line that is fitted to the measured shifts of 7 sites. So few sites make the known error itself unsure, and five of them are complex ions, which we calculated in salts of our own choice."]}, "run_times": {"this_property": ["r²SCAN single point with electric field gradients (5 atoms, 3,888 k-points): 2.4 min on 4 vCPUs (Intel Xeon).", "r²SCAN single point with electric field gradients on a coarser k-mesh as a check (5 atoms, 1,600 k-points): 54 s on 4 vCPUs (Intel Xeon).", "r²SCAN single point (5 atoms, 864 k-points): 30 s on 4 vCPUs (AMD EPYC).", "Together these used 15 vCPU-minutes."]}}